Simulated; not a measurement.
{"material": "amorphous La₄₆Ti₂₈Ge₂₆ oxide", "family": "optical oxide films and glasses", "design": {"base": "La", "second": "Ge", "second_percent": 26, "third": "Ti", "third_percent": 28, "fourth": null, "fourth_percent": 0}, "nominal_atomic_percent": {"Ge": 9.39, "La": 16.61, "O": 63.9, "Ti": 10.11}, "method": "One cell of this glass, which learned potentials quenched from the melt and DFT then relaxed. One cell's values scatter about the glass's. Springs kept the hot anions from pairing. So fast a quench leaves more disorder than a real glass has, and the composition may really crystallise or unmix. VASP then calculated the cells in r²SCAN+rVV10 at one k-point, without spin. A cell counts as relaxed if no force is over 0.15 eV/Å. A learned potential proposes how the ions follow a strain or a field, and directions in which it slides are pinned. That can leave one cell's modulus a fifth too high. The moduli are Voigt's averages, an upper bound. Neighbours are counted within 1.32 times the cation's usual distance to its three nearest anions, and their means are over the cations. The mean bond length averages each kind of bond's median. The formation energy is from the elements' crystals and molecules, whose runs had their own cutoff and k-meshes, with no correction. The electrons' responses are plain r²SCAN's. The spectrum is of independent electrons on a finer mesh, with the empty bands raised by HSE06's shift. Tauc's line is fitted where α is 30,000 to 200,000 per cm, and no gap is given where it ends well below the cells' lowest transitions. The index is at 633 nm, from ε∞ in a finite field, with that spectrum's dispersion.", "check_against_measurements": {"summary": "Against measurements on dense films and bulk glasses of oxides and oxynitrides, this method's mean error, and its root-mean-square error in a change, were: density 1% low and 5% (45 cases); Young's modulus 18% low and 21% (29 cases); index 1% high and 3% (34 cases); dielectric constant κ 3% low and 37% (76 cases); Tauc gap 13% low and 23% (31 cases, and 1 with no value). Over amorphous materials of all sorts, they were 1% high and 2% for 50 bond lengths, and 1% high and 13% for 53 coordination numbers. No formation energy or thermal conductivity was compared.", "properties": {"density": {"bar": "met", "least_change_taken_as_resolved": "12%"}, "Young's modulus": {"bar": "missed, with an error in a change of 21% (23% among films), against a bar of 11% and 64% for predicting no change", "least_change_taken_as_resolved": "26%"}, "refractive index": {"bar": "missed, with an error in a change of 4.1% among films, against a bar of 3.5% and 19% for predicting no change", "least_change_taken_as_resolved": "7%"}, "dielectric constant κ": {"bar": "missed, with an error in a change of 37% (45% among films), against a bar of 15% and 90% for predicting no change", "least_change_taken_as_resolved": "57%"}, "Tauc gap": {"bar": "missed, with an error in a change of 23%, against a bar of 9% and 39% for predicting no change", "least_change_taken_as_resolved": "26%"}, "mean bond length": {"bar": "missed, with an error in a change of 2.7% among films, against a bar of 2% and 22% for predicting no change", "least_change_taken_as_resolved": "4%"}, "mean coordination number": {"bar": "missed, with an error in a change of 13% (15% among films), against a bar of 10% and 69% for predicting no change", "least_change_taken_as_resolved": "17%"}}}, "known_limit": "In the comparison with measurements, five of nine films with much La or Zr had a calculated κ of 1.6 to 1.8 times the measured one, though two of LaLuO₃ had a third too little. So a rise in κ that comes from adding either may not be real.", "atoms_in_the_cell": {"Ge": 9, "La": 16, "O": 62, "Ti": 10}, "density_g_per_cm3": 5.158, "youngs_modulus_gpa": 79.36, "mean_coordination": 5.8, "mean_bond_length_angstrom": 2.21, "formation_energy_ev_per_atom": -3.138, "static_dielectric_constant": 20.262, "refractive_index": 2.013, "tauc_gap_ev": 4.937, "bulk_modulus_gpa": 80.598, "shear_modulus_gpa": 29.703, "electronic_dielectric_constant": 3.92, "hse06_gap_between_levels_at_gamma_ev": 4.609, "failures": [], "structure_from_the_learned_potential": {"cubic_cell_side_angstrom": 11.233, "positions_angstrom": {"Ge": [[10.587, 2.769, 0.86], [7.428, 10.179, 4.132], [0.998, 5.824, 10.781], [9.277, 2.452, 6.68], [5.63, 7.267, 6.266], [2.157, 6.503, 6.265], [8.596, 0.282, 1.557], [10.188, 5.683, 6.307], [10.241, 8.817, 4.441]], "La": [[8.42, 3.028, 3.616], [0.216, 5.931, 2.893], [5.212, 10.153, 0.923], [1.569, 10.381, 6.109], [1.3, 10.584, 1.97], [4.317, 0.82, 3.958], [2.84, 2.36, 0.401], [9.697, 8.394, 0.22], [8.508, 5.199, 9.105], [2.635, 8.997, 9.582], [5.426, 3.27, 6.779], [6.725, 1.624, 9.763], [0.862, 3.537, 8.408], [3.793, 6.38, 1.03], [8.406, 8.952, 7.667], [10.976, 0.215, 9.789]], "O": [[7.288, 7.358, 9.019], [4.638, 1.868, 8.499], [5.435, 0.954, 5.973], [10.379, 4.094, 1.99], [4.09, 3.074, 4.688], [10.251, 7.089, 4.888], [7.083, 3.478, 8.544], [9.451, 6.7, 7.475], [5.94, 10.218, 3.262], [5.258, 5.891, 7.3], [9.036, 6.698, 2.46], [7.314, 10.299, 5.842], [6.217, 2.17, 2.987], [9.781, 1.373, 7.91], [2.502, 6.621, 10.202], [9.747, 9.491, 9.42], [3.798, 11.113, 10.21], [3.41, 0.485, 1.79], [5.2, 2.361, 0.246], [3.456, 8.571, 2.097], [1.477, 3.785, 3.879], [4.156, 4.147, 2.177], [9.944, 10.611, 0.966], [1.544, 2.051, 6.545], [8.305, 6.316, 11.149], [5.639, 8.747, 7.149], [0.711, 5.457, 6.463], [1.464, 10.706, 8.392], [4.736, 7.478, 4.753], [0.339, 6.902, 0.756], [1.717, 4.5, 0.447], [3.165, 4.351, 8.516], [7.274, 8.837, 0.231], [3.213, 5.279, 5.631], [6.727, 10.941, 8.405], [1.084, 9.796, 11.068], [3.764, 10.66, 7.41], [2.828, 7.202, 7.715], [2.649, 6.239, 3.17], [5.121, 5.784, 10.164], [3.146, 9.91, 4.399], [4.743, 8.358, 10.682], [11.136, 5.475, 9.505], [8.493, 8.737, 3.922], [0.668, 1.599, 1.095], [10.469, 9.746, 5.868], [8.468, 0.168, 3.347], [7.342, 3.999, 1.16], [7.29, 7.031, 5.706], [7.199, 5.282, 3.486], [10.316, 2.82, 10.376], [9.903, 4.062, 7.287], [1.4, 0.753, 4.169], [0.042, 8.848, 3.061], [9.163, 1.935, 1.584], [9.332, 4.974, 4.889], [1.802, 7.865, 5.227], [6.094, 6.661, 1.305], [7.175, 0.325, 0.588], [1.888, 1.807, 9.551], [7.74, 2.656, 5.897], [10.29, 2.281, 5.161]], "Ti": [[5.742, 3.256, 1.68], [3.949, 5.871, 8.792], [3.187, 4.452, 3.957], [3.291, 8.175, 3.889], [7.635, 5.787, 1.535], [8.288, 6.499, 4.24], [3.242, 0.715, 8.737], [6.441, 7.491, 10.618], [0.905, 2.281, 4.92], [5.665, 10.69, 7.003]]}}, "structure_relaxed_by_dft": {"cubic_cell_side_angstrom": 11.185, "positions_angstrom": {"Ge": [[10.59, 2.805, 0.818], [7.396, 10.171, 4.121], [0.969, 5.801, 10.735], [9.16, 2.434, 6.682], [5.625, 7.221, 6.24], [2.181, 6.461, 6.238], [8.585, 0.296, 1.555], [10.147, 5.655, 6.289], [10.183, 8.79, 4.434]], "La": [[8.401, 2.996, 3.587], [0.221, 5.905, 2.974], [5.204, 10.14, 0.891], [1.54, 10.344, 6.075], [1.297, 10.527, 1.952], [4.313, 0.828, 3.93], [2.864, 2.308, 0.351], [9.714, 8.344, 0.223], [8.451, 5.2, 9.063], [2.626, 8.949, 9.515], [5.351, 3.278, 6.758], [6.771, 1.622, 9.694], [0.851, 3.571, 8.441], [3.785, 6.388, 1.034], [8.382, 8.938, 7.622], [10.913, 0.223, 9.754]], "O": [[7.242, 7.359, 8.976], [4.615, 1.84, 8.488], [5.343, 0.942, 5.982], [10.358, 4.1, 1.98], [4.116, 3.072, 4.631], [10.192, 7.064, 4.889], [7.077, 3.463, 8.469], [9.399, 6.682, 7.448], [5.916, 10.197, 3.232], [5.259, 5.85, 7.286], [9.008, 6.686, 2.45], [7.268, 10.299, 5.832], [6.208, 2.174, 2.936], [9.542, 1.323, 7.941], [2.508, 6.558, 10.174], [9.688, 9.46, 9.398], [3.729, 11.081, 10.195], [3.397, 0.476, 1.792], [5.223, 2.318, 0.219], [3.441, 8.551, 2.082], [1.461, 3.774, 3.883], [4.102, 4.108, 2.091], [9.924, 10.538, 1.004], [1.525, 2.045, 6.558], [8.278, 6.322, 11.095], [5.608, 8.709, 7.113], [0.725, 5.432, 6.461], [1.406, 10.633, 8.344], [4.718, 7.432, 4.735], [0.43, 6.846, 0.839], [1.586, 4.308, 0.224], [3.188, 4.313, 8.481], [7.262, 8.815, 0.257], [3.237, 5.228, 5.606], [6.673, 10.867, 8.412], [1.046, 9.688, 11.009], [3.71, 10.559, 7.42], [2.845, 7.17, 7.691], [2.65, 6.197, 3.161], [5.14, 5.731, 10.152], [3.15, 9.884, 4.401], [4.725, 8.323, 10.633], [11.028, 5.587, 9.452], [8.45, 8.726, 3.889], [0.67, 1.568, 1.033], [10.403, 9.713, 5.872], [8.439, 0.223, 3.349], [7.343, 3.983, 1.096], [7.285, 6.998, 5.682], [7.18, 5.218, 3.457], [10.263, 2.863, 10.285], [9.858, 4.03, 7.263], [1.38, 0.753, 4.161], [0.077, 8.814, 3.086], [9.156, 1.949, 1.53], [9.341, 4.936, 4.833], [1.798, 7.818, 5.197], [6.075, 6.644, 1.331], [7.181, 0.322, 0.559], [1.835, 1.782, 9.48], [7.652, 2.679, 5.846], [10.221, 2.221, 5.191]], "Ti": [[5.735, 3.265, 1.631], [3.961, 5.836, 8.787], [3.176, 4.427, 3.914], [3.284, 8.159, 3.878], [7.617, 5.761, 1.523], [8.264, 6.446, 4.209], [3.209, 0.712, 8.689], [6.438, 7.478, 10.589], [0.879, 2.273, 4.933], [5.615, 10.631, 7.0]]}}, "run_times": ["melt and quench on the learned potential PET-MAD-S 1.6 (with VASP's single points, to correct its pressure), 6 runs (97 atoms): 8,256 to 12,865 s each on 4 vCPUs (AMD EPYC).", "r²SCAN+rVV10 relaxation in VASP, 6 runs (97 atoms): 1,019 to 5,499 s each on 16 vCPUs (AMD EPYC, Intel Xeon).", "r²SCAN response to a field in VASP, 4 runs (97 atoms): 1,835 to 3,409 s each on 16 vCPUs (AMD EPYC, Intel Xeon).", "r²SCAN+rVV10 force constants in VASP, 4 runs (97 atoms): 1,465 to 4,775 s each on 16 vCPUs (AMD EPYC).", "r²SCAN+rVV10 elastic constants in VASP, 6 runs (97 atoms): 2,685 to 7,006 s each on 16 vCPUs (AMD EPYC, Intel Xeon).", "HSE06 levels in VASP, 4 runs (97 atoms): 316 to 751 s each on 16 vCPUs (AMD EPYC, Intel Xeon).", "r²SCAN optical spectrum in VASP, 4 runs (97 atoms): 945 to 2,281 s each on 16 vCPUs (AMD EPYC)."]}